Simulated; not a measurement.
{"property": "XPS core-level shifts at a defect", "host": "cubic BN", "formula": "BN", "space_group": "F-43m", "defect": "C on a site of N next to O on a site of N", "symbol": "C_N–O_N(0)", "charge": 0, "series": ["Core-level shifts of O in cubic BN", "Core-level shifts of C in cubic BN", "Core-level shifts of the host's atoms around a guest on a site of N next to O on a site of N in cubic BN"], "method": "Every value is calculated by DFT, and not measured, in the plane-wave PAW program VASP 6.6.1. The cell has 216 sites, on a lattice from r²SCAN in our DFT code, with one mean-value k-point, a cutoff of 410 eV and the PAW files B_GW, C, N and O. The start is the lowest state of this charge in an earlier search of many sites, shapes and spins, in r²SCAN and HSE06. Its relaxation is in the meta-GGA r²SCAN, as a closed shell. That state's bonds, charges and core levels are used to choose at most three atoms, within 5.5 Å of the defect. On that structure, r²SCAN, the screened hybrid HSE06 and the GGA PBEsol give each one's binding energy as the difference of two total energies (ΔSCF), without and with a whole core hole. Its electron leaves the cell, the valence electrons relax, and the atoms and the other core electrons are held. The hole has no spin, and there is no spin–orbit coupling. Such an energy holds a constant of the PAW file, so only its shift is given, from a reference in the same supercell. Our own code aligns each cell with the perfect one by its far atoms' core levels, and takes out the potential of a charged defect's images, as Kumagai and Oba's point charges (Phys. Rev. B 89, 195205) in the crystal's calculated static permittivity. Bader charges are from critic2, with the smooth valence density summed in the whole density's basins, so they can differ from all-electron ones. The warm-ups start from neutral atoms' density, which in a charged cell draws a harmless warning from VASP's mixer (BRMIX).", "definitions": "A positive shift is to a higher binding energy. It's that between two peaks of one sample, with one Fermi level, in the limit of few defects. A defect that moves the Fermi level also moves all the peaks together, which isn't counted. A charged defect's own potential is counted, with no screening by free carriers or by a nearby defect of the other sign. The initial-state part is from the Kohn–Sham core level in the ground state, and the screening part is the rest, which is negative where the electrons screen the hole better than at the reference. The final state is the one that an SCF with a closed shell reached, and there are no satellites, widths or intensities. Few atoms lie beside a dilute defect, so a shift doesn't show that its peak could be seen. A small v is a vacancy.", "lab_check": "This method missed its lab check, whose mark was a mean miss of 25%. On 36 shifts of a host's atom with one or two known bonds changed, r²SCAN's mean miss was 0.63 eV, or 56% of the measured shifts' mean size (59% in HSE06 and 52% in PBEsol). Of the 34 that were measured at 0.3 eV or more, it gave 33 the right sign and 1 almost no shift, but it gave the smaller shift of Si–H in silicon the wrong sign. All are lines of O, C, Si, Ge or As, so no metal's line was checked, and none was measured at a lone defect in a bulk crystal. They are of the same bond at a surface, at an interface or in a film, where its strain, screening and charge differ. Our shift was too large in 13 of the 14 where our defect was charged (mostly O–H), and too small in 15 of the 22 where it was neutral. On 6 shifts between two forms of a guest, mostly in heavily doped or implanted samples, r²SCAN's mean miss was 2.55 eV (89%), with every sign right. Most of that miss is from two shifts in SiO₂ between forms of opposite charge, which it made about 2.5 times too large.", "known_error": "In our tests in r²SCAN, a cell about twice as large moved 35 shifts at 16 charged defects by a mean 0.02 eV (1.5% of their mean size) and at most 0.08, and 12 shifts at 6 neutral ones by a mean 0.04 eV (6%) and at most 0.15, at a deep defect in silicon. A cutoff of 600 eV with harder PAW files for the light elements moved 20 shifts by a mean 0.01 eV (0.7%). Like atoms' core levels in the perfect cells differ by up to 0.04 eV, and mostly by under 0.01, so a shift of under 0.1 eV means little. Searching 61 defects again, with three times the random moves, found a lower state at 7 of their 183 stable charges (4%).", "notes": ["In our test on one pair of gas molecules, the frozen core of this PAW file for B made the B 1s shift 7% larger than all-electron ΔSCF's in PySCF."], "lines": [{"line": "O 1s", "atom": "O1", "which": "the defect's own O", "neighbours_in_r²SCAN": "4 B at 1.59 to 1.74 Å", "Bader_charge_in_r²SCAN_e": -1.56, "against": "the line of O_N(+1) in the same crystal", "shift_eV": {"r²SCAN": -0.87, "HSE06": -0.88, "PBEsol": -0.87}, "agreement_between_methods": "The three methods agree on the sign. They span 0.01 eV, or 1% of their mean size.", "parts_in_r²SCAN_eV": {"initial_state": -0.87, "screening": 0.0}, "alignment_and_images_included_in_r²SCAN_eV": -0.53, "reference_sites_in_r²SCAN": [{"neighbours": "4 B at 1.65 Å", "Bader_charge_e": -1.56}]}, {"line": "C 1s", "atom": "C2", "which": "the defect's own C", "neighbours_in_r²SCAN": "4 B at 1.52 to 1.57 Å", "Bader_charge_in_r²SCAN_e": -2.49, "against": "the line of C_N(-1) in the same crystal", "shift_eV": {"r²SCAN": 0.89, "HSE06": 0.89, "PBEsol": 0.88}, "agreement_between_methods": "The three methods agree on the sign. They span 0.01 eV, or 1% of their mean size.", "parts_in_r²SCAN_eV": {"initial_state": 0.87, "screening": 0.02}, "alignment_and_images_included_in_r²SCAN_eV": 0.52, "reference_sites_in_r²SCAN": [{"neighbours": "4 B at 1.55 Å", "Bader_charge_e": -2.47}]}, {"line": "B 1s", "atom": "B3", "which": "the B whose bonds the defect changes most, or one of several such, which is on or near a site of its own, 1.5 Å from the nearest part of the defect", "neighbours_in_r²SCAN": "1 C at 1.52 Å, 2 N at 1.54 Å and 1 O at 1.74 Å", "Bader_charge_in_r²SCAN_e": 2.11, "against": "the line of B in the perfect crystal", "shift_eV": {"r²SCAN": -0.42, "HSE06": -0.37, "PBEsol": -0.41}, "agreement_between_methods": "The three methods agree on the sign. They span 0.05 eV, or 12% of their mean size.", "parts_in_r²SCAN_eV": {"initial_state": -0.39, "screening": -0.03}, "alignment_and_images_included_in_r²SCAN_eV": -0.01, "reference_sites_in_r²SCAN": [{"neighbours": "4 N at 1.56 Å", "Bader_charge_e": 2.19}]}], "structure_in_r²SCAN": {"shape": "One O lies on a 4-fold site of N, with 4 B at 1.59 to 1.74 Å. One C lies on a 4-fold site of N, with 4 B at 1.52 to 1.57 Å. Those two atoms are 2.60 Å apart.", "largest_force_eV_per_Å": 0.02, "triplet_above_the_closed_shell_at_this_structure_and_k_point_eV": 5.22, "nearest_and_most_shifted_atoms": {"columns": "atom, x, y and z (Å from the defect's middle), Bader charge (e), and initial-state shift (eV; B 1s, C 1s, N 1s and O 1s) from its own site in the perfect crystal, or for one of the defect's own atoms from its reference", "rows": ["O1 -0.919 -0.006 0.919 -1.56 -0.87", "C2 0.919 0.007 -0.919 -2.49 +0.87", "B3 0.096 0.980 -0.096 +2.11 -0.39", "B4 0.025 -0.884 -1.825 +2.10 -1.21", "B5 1.825 -0.884 -0.025 +2.10 -1.21", "B6 1.825 0.908 -1.824 +2.09 -1.19", "B7 -1.825 0.939 1.825 +2.23 +0.97", "B8 -1.824 -0.941 -0.059 +2.23 +0.93", "B9 0.059 -0.941 1.825 +2.23 +0.93", "N10 -2.688 0.009 2.688 -2.20 +0.29", "N11 -2.687 -1.796 0.883 -2.20 +0.28", "N12 -0.883 -1.796 2.688 -2.20 +0.28", "N13 -0.887 1.805 2.682 -2.20 +0.28", "N14 -2.682 1.805 0.887 -2.20 +0.28", "N15 0.914 0.005 2.680 -2.20 +0.25", "N16 -2.680 0.005 -0.914 -2.20 +0.25", "N17 2.740 0.008 -2.740 -2.20 -0.32"]}, "references": {"C_N(-1)": "One C lies on a 4-fold site of N, with 4 B at 1.55 Å.", "O_N(+1)": "One O lies on a 4-fold site of N, with 4 B at 1.65 Å."}, "primitive_cell_Å": ["1.8049 -1.8049 0.0000", "-1.8049 0.0000 -1.8049", "1.8049 1.8049 0.0000"], "supercell_matrix": [[-3, 0, 3], [-3, 0, -3], [-3, -6, -3]], "nearest_image_Å": 10.8}, "run_times": ["r²SCAN relaxation in VASP, with core levels and a triplet's single point, 3 runs (216 atoms): 316 to 373 s each on 16 vCPUs (AMD EPYC).", "r²SCAN relaxation of the perfect cell in VASP, with core levels (216 atoms): 154 s on 16 vCPUs (AMD EPYC).", "r²SCAN single point in VASP, and its Bader charges in critic2, 4 runs (216 atoms): 117 to 168 s each on 16 vCPUs (AMD EPYC, Intel Xeon).", "r²SCAN single points without a core hole and with each, in VASP, from a semilocal warm-up, 5 runs (216 atoms): 161 to 419 s each on 16 vCPUs (AMD EPYC).", "HSE06 single point without a core hole, in VASP, from a semilocal warm-up, 4 runs (216 atoms): 381 to 555 s each on 16 vCPUs (AMD EPYC, Intel Xeon).", "HSE06 single point with a core hole, in VASP, from a semilocal warm-up, 7 runs (216 atoms): 319 to 532 s each on 16 vCPUs (AMD EPYC, Intel Xeon).", "PBEsol single points without a core hole and with each, in VASP, from a semilocal warm-up, 5 runs (216 atoms): 101 to 179 s each on 16 vCPUs (AMD EPYC, Intel Xeon).", "PBEsol single point without a core hole, in VASP, from a semilocal warm-up (216 atoms): 150 s on 16 vCPUs (AMD EPYC)."]}